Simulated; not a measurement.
{"formula": "MoPt5", "space_group": "Cmmm", "property": "electric field gradients and quadrupole couplings", "method": {"name": "r²SCAN", "program": "dft", "known_error": "These runs use the DFT code's usual PAW data, as the ground state did."}, "notes": ["The gradients are for atoms at rest. Vzz is the tensor's principal value of largest size. A coupling is the size of eQVzz/h, for the isotope's tabulated quadrupole moment Q (Stone, IAEA, INDC(NDS)-0833, 2021). A site's number counts its element's sites in the structure's order.", "Spin–orbit coupling is left out, which can move the gradients at and beside Pt. In our tests it moved some heavy elements' by next to nothing, and Bi's in Bi₂Se₃ by over half.", "The gradients are those of the magnetic state, whose order, uneven filling of the orbitals or slight distortion can give a site a gradient or an asymmetry that the structure's symmetry forbids. Where it makes a site's atoms differ, the largest is given. An NQR line leaves out the hyperfine field of that order, which would split it.", "The remaining notes are on the crystal's structure and ground state.", "r²SCAN can give a metal moments that are too large, or that the real one lacks, and can choose the wrong order."], "caution": "Some of these results are doubtful; see the notes after them.", "structure": {"cell": {"a": 3.907, "b": 11.852, "c": 3.958}, "sites": [["Mo", "2a", 0, 0, 0], ["Pt", "2c", 0.5, 0, 0.5], ["Pt", "4i", 0, 0.3409, 0], ["Pt", "4j", 0, 0.164, 0.5]], "relaxed_in": "r²SCAN", "starting_structure": "a calculated one from the Alexandria database"}, "values": {"sites": {"Mo": {"Vzz_1e21_V_per_m2": 0.49, "asymmetry": 0.9, "isotope": "95Mo", "quadrupole_coupling_size_MHz": 0.262, "highest_NQR_line_MHz": 0.07}, "Pt1": {"Vzz_1e21_V_per_m2": -9.08, "asymmetry": 0.21, "Vzz_axis": "along b"}, "Pt2": {"Vzz_1e21_V_per_m2": 6.22, "asymmetry": 0.93, "Vzz_axis": "along a"}, "Pt3": {"Vzz_1e21_V_per_m2": -2.3, "asymmetry": 0.38, "Vzz_axis": "along a"}}}, "ground_state": {"method": "r²SCAN", "program": "dft", "energy_above_hull_meV_per_atom": 40, "magnetic_order": "ferromagnetic", "kind_of_order_is_decided_in_this_method": false}, "notes_on_the_results": {"notes": ["At Pt3, a coarser mesh of k-points changes the gradient by 5%.", "By Löwdin's projections in the DFT code, Pt1's d orbitals hold 8.89 electrons, and dxy + dx²−y² − (dxz + dyz)/2 − dz² is −0.08, with z along the axis of Vzz; Pt2's d orbitals hold 8.94 electrons, and dxy + dx²−y² − (dxz + dyz)/2 − dz² is +0.06, with z along the axis of Vzz; Pt3's d orbitals hold 8.92 electrons, and dxy + dx²−y² − (dxz + dyz)/2 − dz² is −0.02, with z along the axis of Vzz. These counts move charge from anions to cations, so they compare only between sites with like neighbours, and to about 0.03 electron. A positive imbalance makes Vzz more positive, but uneven p orbitals, which aren't counted, often outweigh it.", "The gradient at Pt1, Pt2 and Pt3 is what is left of large parts that cancel.", "At Mo, a coarser mesh of k-points may change the gradient by up to a quarter, or by 0.04 × 10²¹ V/m² where it is small.", "We haven't compared a gradient at Pt1, Pt2 and Pt3 with measurement, so the known error doesn't cover it.", "Where the asymmetry is near 1, Vzz's sign and axis say little.", "The remaining notes are on the crystal's structure and ground state.", "The magnetic order is undecided, since the lowest states are too close to rank with confidence.", "We don't give the band gap with spin–orbit coupling, which is in doubt."]}, "run_times": {"this_property": ["r²SCAN single point with electric field gradients (6 atoms, 4,200 k-points, spin-polarised): 1.7 min on 16 vCPUs (Intel Xeon).", "r²SCAN single point with electric field gradients on a coarser k-mesh as a check (6 atoms, 2,112 k-points, spin-polarised): 65 s on 16 vCPUs (Intel Xeon).", "r²SCAN single point (6 atoms, 972 k-points, spin-polarised): 75 s on 4 vCPUs (AMD EPYC).", "Together these used 49 vCPU-minutes."]}}